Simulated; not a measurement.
{"material": "ErPt₃ on Ga₂AsP(110)", "family": "metallic compounds on III–V and II–VI semiconductors", "design": {"semiconductor": "Ga2AsP", "face": "(110)", "contact": "ErPt3"}, "name": "ErPt₃ on Ga₂AsP(110)", "semiconductor": "Ga2AsP", "semiconductor_face": "(110)", "contact": "ErPt3", "contact_structure": "relaxed from COD 1524324", "contact_space_group": "Pm-3m", "spin": "none, so any magnetic order is left out", "terminating_element": null, "segregated_element": null, "method": "Periodic cells of alternating semiconductor and contact, each with two interfaces and its own orientation of the contact, which takes the strain. The learned potential PET-MAD chose each cell's endings and arrangement. Our DFT code then relaxed all but the semiconductor's middle in r²SCAN (PAW, 480 eV). A barrier joins r²SCAN's Fermi level to the bulk's HSE06 band edges through the electrostatic potential in that middle, with spin–orbit coupling in the valence edge. It and the interface energy are means of the cell's two interfaces. The interface energy is against the bulk semiconductor and the strained contact, whose strain energy is the learned potential's, at the chemical potentials given, which are in the middle of any range that is left free, and against the pure element for any added atoms. That with no reservoir has each cell at the potentials that favour it least, of those that the two crystals allow with the difference between the two mixed elements held as given. A relaxation has settled once its forces are under 0.12 eV/Å and the next step promises under 0.03 eV, or once they are under 0.35 eV/Å and two steps have gained under 0.03 eV.", "check_against_measurements": {"summary": "This method failed its comparison with measurements on such contacts. Against 47 published barriers of cleanly laid contacts on III–V crystals, nearly all pure metals and two on an antimony-covered face, it was 0.30 eV off (root mean square), and 0.19 eV too low on average. The difference between two contacts on one crystal was 0.22 eV off, which is worse than the 0.17 eV of predicting none, though the difference between two semiconductors under one metal did beat that. These compounds, the ordered alloys and interface energies are unchecked. So these values are this method's, and aren't known to be a real contact's.", "properties": {}}, "known_limit": "Where our DFT code holds a lanthanide's 4f shell in the core, it uses pslibrary's PAW files with an added f projector. That projector was set by agreement with VASP, so a repeat in VASP isn't wholly independent.", "notes": ["arsenic's chemical potential is against its layers as r²SCAN relaxed them, which lie much further apart than in grey arsenic", "the 4f electrons of Er are held in the core, as for a trivalent atom", "every interface is clean and at 0 K; the search lets the outer 3 to 4 Å of each crystal mix, which for a reactive metal can take up most or all of the contact, as that may be only 11 Å thick", "the search is short and can miss the lowest arrangement, and the barriers have no image lowering or band bending", "the k-mesh is shifted to leave out the zone's centre, so states at a band's very edge aren't sampled; a negative barrier means that the Fermi level lies in the band, and its size is rough", "VASP supplied the band edges' small steps from the k-mesh to the true extrema, and the spin–orbit shift", "the learned potential was given Y in place of Er", "the two mixed elements' chemical potentials differ as the energies of formation of GaAs and GaP do, or as nearly as the contact allows", "Ga₂AsP is an ordered crystal, which stands for the alloy with equal parts"], "caution": "Some of these results are doubtful; see the notes after them.", "electron_barrier_eV": 1.35, "hole_barrier_eV": 0.46, "hse06_band_gap_eV": 1.81, "interface_energy_J_per_m2": 0.49, "interface_energy_with_no_reservoir_J_per_m2": 1.13, "values_are": "means over the cells", "cells_without_a_result": 0, "barrier_standard_error_eV": 0.1, "barrier_standard_error_is": "from the difference between a cell's two interfaces", "chemical_potentials_against_the_elements_eV": {"Ga": -0.44, "As": -0.44, "P": -0.59, "Er": -2.31, "Pt": -0.77}, "cells": [{"contact_face": "(100)", "contact_strains_percent": [2.5, -3.3], "area_angstrom2": 65.6, "formula": "As19Er16Ga37P18Pt41", "electron_barrier_eV": 1.54, "hole_barrier_eV": 0.27, "interface_energy_J_per_m2": 0.71, "k_mesh": [6, 2, 1], "largest_force_eV_per_angstrom": 0.056, "relaxation_settled": true, "thickest_mixed_layer_angstrom": 0.2, "contact_atoms": 57, "contact_atoms_over_3.6_angstrom_from_the_semiconductors": 40, "structure_from_the_learned_potential": {"lattice_angstrom": [[0.0, 5.561, 0.0], [-11.791, 0.0, 0.0], [-3.336, 2.592, 40.048]], "species": ["Pt", "Pt", "Pt", "Pt", "Pt", "Pt", "Pt", "Pt", "Pt", "Pt", "Pt", "Pt", "Er", "Er", "Er", "Er", "Ga", "As", "As", "Ga", "P", "P", "Ga", "P", "Ga", "Ga", "Ga", "Ga", "Ga", "As", "As", "As", "Ga", "P", "Ga", "P", "Ga", "P", "As", "Ga", "As", "Ga", "As", "Ga", "Ga", "P", "Ga", "P", "Ga", "P", "As", "Ga", "As", "Ga", "As", "Ga", "Ga", "P", "Ga", "P", "Ga", "P", "As", "Ga", "As", "Ga", "As", "Ga", "Ga", "P", "Ga", "P", "Ga", "P", "As", "As", "As", "Ga", "Ga", "Ga", "Ga", "P", "Ga", "P", "Ga", "P", "Pt", "Ga", "As", "Ga", "As", "Er", "Er", "Er", "Er", "Pt", "Pt", "Pt", "Pt", "Pt", "Pt", "Pt", "Pt", "Pt", "Pt", "Pt", "Pt", "Pt", "Pt", "Pt", "Pt", "Er", "Er", "Er", "Er", "Pt", "Pt", "Pt", "Pt", "Pt", "Pt", "Pt", "Pt", "Pt", "Pt", "Pt", "Pt", "Er", "Er", "Er", "Er"], "cartesian_positions_angstrom": [[-3.476, 3.551, -15.823], [-0.432, 3.55, -15.828], [-3.493, 0.784, -15.82], [-0.415, 0.782, -15.823], [-9.301, 3.569, -15.749], [-6.402, 3.57, -15.744], [-6.405, 0.794, -15.707], [-9.298, 0.794, -15.712], [-1.953, 2.165, -13.987], [-4.933, 4.931, -13.879], [-10.773, 4.929, -13.88], [-7.853, 2.251, -13.728], [-1.955, 5.013, -13.64], [-7.853, 5.046, -13.397], [-4.948, 2.1, -13.372], [-10.75, 2.098, -13.372], [-1.957, 2.776, -11.656], [-4.091, 4.258, -11.693], [-11.61, 4.251, -11.691], [-7.85, 2.772, -11.308], [-9.597, 1.406, -9.955], [-6.112, 1.405, -9.954], [-7.855, 5.242, -9.933], [-1.959, 1.457, -9.728], [-4.027, 5.766, -9.823], [-11.68, 5.766, -9.827], [-9.769, 2.661, -7.913], [-5.944, 2.662, -7.912], [-1.96, 2.852, -7.83], [-3.994, 4.204, -7.902], [-11.717, 4.204, -7.904], [-7.856, 4.126, -7.791], [-7.859, 0.056, -5.888], [-9.83, 1.388, -5.891], [-3.939, 0.04, -5.91], [-5.888, 1.388, -5.89], [0.013, 0.04, -5.911], [-1.963, 1.408, -5.907], [-7.861, 4.171, -3.931], [-9.826, 2.732, -3.931], [-3.93, 4.171, -3.931], [-5.896, 2.732, -3.931], [0.0, 4.171, -3.931], [-1.965, 2.732, -3.931], [-7.861, 0.049, -1.965], [-9.826, 1.39, -1.965], [-3.93, 0.049, -1.965], [-5.896, 1.39, -1.965], [0.0, 0.049, -1.965], [-1.965, 1.39, -1.965], [-7.861, 4.171, 0.0], [-9.826, 2.732, 0.0], [-3.93, 4.171, 0.0], [-5.896, 2.732, 0.0], [0.0, 4.171, 0.0], [-1.965, 2.732, 0.0], [-7.861, 0.049, 1.965], [-9.826, 1.39, 1.965], [-3.93, 0.049, 1.965], [-5.896, 1.39, 1.965], [0.0, 0.049, 1.965], [-1.965, 1.39, 1.965], [-7.861, 4.171, 3.931], [-9.826, 2.732, 3.931], [-3.93, 4.171, 3.931], [-5.896, 2.732, 3.931], [0.0, 4.171, 3.931], [-1.965, 2.732, 3.931], [-7.871, 0.047, 5.894], [-9.836, 1.382, 5.88], [-3.937, 0.036, 5.908], [-5.894, 1.376, 5.875], [-0.001, 0.031, 5.923], [-1.974, 1.399, 5.905], [-7.852, 4.163, 7.834], [-11.759, 4.142, 7.902], [-3.993, 4.225, 7.916], [-1.997, 2.805, 7.846], [-5.934, 2.71, 7.838], [-9.771, 2.673, 7.879], [-4.082, 0.269, 9.82], [-1.981, 1.388, 9.75], [-11.767, 5.595, 9.875], [-9.686, 1.174, 9.766], [-7.621, 5.305, 9.987], [-6.066, 1.61, 9.937], [-6.639, 3.428, 11.438], [-8.863, 2.404, 11.55], [-4.284, 4.236, 11.667], [-2.129, 2.576, 11.743], [0.052, 4.093, 11.796], [-5.229, 1.898, 13.587], [-8.283, 4.838, 13.59], [-11.224, 1.98, 13.734], [-2.282, 4.816, 13.77], [-5.297, 4.713, 13.881], [-8.288, 2.033, 13.899], [-11.178, 4.796, 14.064], [-2.336, 1.989, 14.072], [-6.766, 0.592, 15.797], [-6.765, 3.377, 15.824], [-3.869, 0.565, 15.905], [-9.686, 0.627, 15.903], [-3.857, 3.362, 15.928], [-9.696, 3.4, 15.925], [-0.864, 3.382, 15.992], [-0.862, 0.603, 15.997], [-11.17, 4.781, 18.051], [-8.228, 1.996, 17.988], [-5.309, 4.76, 18.014], [-2.362, 1.978, 18.033], [-11.165, 1.998, 18.03], [-8.219, 4.776, 17.984], [-5.319, 1.977, 17.987], [-2.365, 4.761, 18.03], [-9.704, 3.385, 20.094], [-6.773, 0.595, 20.081], [-3.834, 3.369, 20.089], [-0.858, 0.601, 20.094], [-0.858, 3.379, 20.097], [-9.704, 0.602, 20.092], [-6.772, 3.376, 20.083], [-3.834, 0.593, 20.088], [-11.186, 4.773, 22.193], [-8.25, 1.988, 22.138], [-5.293, 4.758, 22.152], [-2.333, 1.986, 22.132], [-11.183, 1.995, 22.197], [-8.266, 4.767, 22.171], [-5.297, 1.98, 22.179], [-2.318, 4.765, 22.162]]}, "structure_relaxed_in_r2scan": {"lattice_angstrom": [[0.0, 5.561, 0.0], [-11.791, 0.0, 0.0], [-3.335, 2.608, 39.759]], "species": ["Pt", "Pt", "Pt", "Pt", "Pt", "Pt", "Pt", "Pt", "Pt", "Pt", "Pt", "Pt", "Er", "Er", "Er", "Er", "Ga", "As", "As", "Ga", "P", "P", "Ga", "P", "Ga", "Ga", "Ga", "Ga", "Ga", "As", "As", "As", "Ga", "P", "Ga", "P", "Ga", "P", "As", "Ga", "As", "Ga", "As", "Ga", "Ga", "P", "Ga", "P", "Ga", "P", "As", "Ga", "As", "Ga", "As", "Ga", "Ga", "P", "Ga", "P", "Ga", "P", "As", "Ga", "As", "Ga", "As", "Ga", "Ga", "P", "Ga", "P", "Ga", "P", "As", "As", "As", "Ga", "Ga", "Ga", "Ga", "P", "Ga", "P", "Ga", "P", "Pt", "Ga", "As", "Ga", "As", "Er", "Er", "Er", "Er", "Pt", "Pt", "Pt", "Pt", "Pt", "Pt", "Pt", "Pt", "Pt", "Pt", "Pt", "Pt", "Pt", "Pt", "Pt", "Pt", "Er", "Er", "Er", "Er", "Pt", "Pt", "Pt", "Pt", "Pt", "Pt", "Pt", "Pt", "Pt", "Pt", "Pt", "Pt", "Er", "Er", "Er", "Er"], "cartesian_positions_angstrom": [[-3.479, 3.535, -15.775], [-0.431, 3.533, -15.778], [-3.514, 0.761, -15.791], [-0.396, 0.759, -15.793], [-9.313, 3.574, -15.713], [-6.394, 3.575, -15.71], [-6.399, 0.799, -15.671], [-9.307, 0.797, -15.668], [-1.95, 2.124, -13.971], [-4.921, 4.944, -13.808], [-10.787, 4.942, -13.805], [-7.853, 2.234, -13.697], [-1.957, 4.978, -13.733], [-7.854, 5.015, -13.528], [-4.923, 2.125, -13.553], [-10.775, 2.123, -13.545], [-1.965, 2.741, -11.658], [-4.09, 4.222, -11.678], [-11.627, 4.214, -11.677], [-7.843, 2.774, -11.293], [-9.598, 1.411, -9.922], [-6.123, 1.413, -9.912], [-7.859, 5.262, -9.944], [-1.965, 1.444, -9.74], [-4.042, 5.775, -9.817], [-11.68, 5.774, -9.819], [-9.776, 2.664, -7.884], [-5.946, 2.668, -7.877], [-1.965, 2.839, -7.831], [-3.995, 4.204, -7.904], [-11.726, 4.203, -7.906], [-7.862, 4.131, -7.795], [-7.862, 0.062, -5.884], [-9.834, 1.382, -5.885], [-3.934, 0.044, -5.904], [-5.888, 1.381, -5.883], [0.004, 0.044, -5.905], [-1.965, 1.409, -5.907], [-7.861, 4.171, -3.931], [-9.826, 2.732, -3.931], [-3.93, 4.171, -3.931], [-5.896, 2.732, -3.931], [0.0, 4.171, -3.931], [-1.965, 2.732, -3.931], [-7.861, 0.049, -1.965], [-9.826, 1.39, -1.965], [-3.93, 0.049, -1.965], [-5.896, 1.39, -1.965], [0.0, 0.049, -1.965], [-1.965, 1.39, -1.965], [-7.861, 4.171, 0.0], [-9.826, 2.732, 0.0], [-3.93, 4.171, 0.0], [-5.896, 2.732, 0.0], [0.0, 4.171, 0.0], [-1.965, 2.732, 0.0], [-7.861, 0.049, 1.965], [-9.826, 1.39, 1.965], [-3.93, 0.049, 1.965], [-5.896, 1.39, 1.965], [0.0, 0.049, 1.965], [-1.965, 1.39, 1.965], [-7.861, 4.171, 3.931], [-9.826, 2.732, 3.931], [-3.93, 4.171, 3.931], [-5.896, 2.732, 3.931], [0.0, 4.171, 3.931], [-1.965, 2.732, 3.931], [-7.867, 0.049, 5.905], [-9.828, 1.386, 5.89], [-3.938, 0.035, 5.915], [-5.893, 1.381, 5.896], [0.001, 0.037, 5.921], [-1.975, 1.397, 5.912], [-7.851, 4.169, 7.864], [-11.754, 4.144, 7.903], [-3.992, 4.217, 7.938], [-1.988, 2.792, 7.857], [-5.939, 2.705, 7.865], [-9.768, 2.67, 7.888], [-4.076, 0.263, 9.852], [-1.973, 1.379, 9.773], [-11.752, 5.603, 9.87], [-9.669, 1.181, 9.786], [-7.63, 5.284, 10.053], [-6.074, 1.597, 9.972], [-6.623, 3.367, 11.584], [-8.958, 2.485, 11.567], [-4.276, 4.213, 11.71], [-2.063, 2.578, 11.753], [0.104, 4.048, 11.761], [-5.243, 1.92, 13.748], [-8.264, 4.835, 13.72], [-11.222, 2.005, 13.856], [-2.284, 4.79, 13.874], [-5.319, 4.727, 13.864], [-8.266, 2.044, 13.876], [-11.174, 4.823, 13.992], [-2.332, 1.964, 14.055], [-6.772, 0.598, 15.809], [-6.762, 3.379, 15.842], [-3.87, 0.564, 15.888], [-9.694, 0.637, 15.876], [-3.845, 3.358, 15.912], [-9.702, 3.416, 15.901], [-0.857, 3.388, 15.969], [-0.848, 0.602, 15.985], [-11.164, 4.797, 17.956], [-8.22, 2.004, 17.913], [-5.306, 4.754, 17.934], [-2.366, 1.969, 17.942], [-11.156, 2.01, 17.961], [-8.221, 4.785, 17.926], [-5.316, 1.976, 17.933], [-2.364, 4.758, 17.968], [-9.711, 3.399, 19.96], [-6.77, 0.591, 19.97], [-3.824, 3.361, 19.968], [-0.855, 0.611, 19.962], [-0.85, 3.384, 19.964], [-9.699, 0.617, 19.968], [-6.775, 3.377, 19.97], [-3.84, 0.586, 19.974], [-11.188, 4.792, 22.015], [-8.258, 2.0, 21.977], [-5.288, 4.728, 22.01], [-2.326, 1.988, 21.972], [-11.185, 2.012, 22.0], [-8.271, 4.78, 21.975], [-5.295, 1.962, 21.99], [-2.309, 4.772, 21.963]]}}, {"contact_face": "(110)", "contact_strains_percent": [-3.3, -3.3], "area_angstrom2": 43.7, "formula": "As14Er10Ga24P14Pt25", "electron_barrier_eV": 1.26, "hole_barrier_eV": 0.55, "interface_energy_J_per_m2": 0.21, "rough_electron_barriers_at_the_semiconductors_upper_and_lower_faces_from_the_field_in_its_middle_eV": [1.55, 0.97], "k_mesh": [4, 4, 1], "largest_force_eV_per_angstrom": 0.075, "relaxation_settled": true, "thickest_mixed_layer_angstrom": 0.0, "contact_atoms": 35, "contact_atoms_over_3.6_angstrom_from_the_semiconductors": 20, "structure_from_the_learned_potential": {"lattice_angstrom": [[3.93, 5.561, 0.0], [-3.93, 5.561, 0.0], [-0.012, -2.605, 39.559]], "species": ["Er", "Pt", "Er", "Pt", "Pt", "Pt", "Pt", "Pt", "Pt", "Er", "Er", "P", "P", "As", "As", "Ga", "Ga", "P", "P", "Ga", "Ga", "Ga", "Ga", "As", "As", "Ga", "P", "Ga", "P", "As", "Ga", "As", "Ga", "Ga", "P", "Ga", "P", "As", "Ga", "As", "Ga", "Ga", "P", "Ga", "P", "As", "Ga", "As", "Ga", "Ga", "P", "Ga", "P", "As", "As", "Ga", "Ga", "Ga", "Ga", "P", "P", "As", "As", "Er", "Er", "Pt", "Pt", "Pt", "Pt", "Pt", "Pt", "Pt", "Pt", "Er", "Er", "Pt", "Pt", "Pt", "Pt", "Er", "Er", "Pt", "Pt", "Pt", "Pt", "Pt", "Pt"], "cartesian_positions_angstrom": [[-1.958, 7.411, -17.443], [-1.957, 4.6, -17.329], [1.973, 7.403, -17.348], [1.972, 4.618, -17.326], [0.036, 0.383, -15.874], [-0.019, 5.946, -15.873], [-0.006, 8.842, -15.766], [0.02, 3.282, -15.766], [-1.962, 7.508, -14.169], [-1.959, 4.581, -14.104], [1.97, 4.86, -14.064], [-0.361, 1.755, -14.037], [0.366, 7.317, -14.033], [0.01, 4.241, -11.841], [0.008, 9.802, -11.84], [-1.958, 8.222, -11.781], [1.974, 8.25, -11.722], [1.974, 6.89, -9.826], [-1.957, 6.944, -9.806], [0.039, 11.141, -9.834], [-0.022, 5.581, -9.835], [1.972, 8.292, -7.865], [-1.959, 8.304, -7.856], [0.01, 9.727, -7.862], [0.002, 4.166, -7.863], [0.005, 0.041, -5.892], [-1.963, 6.95, -5.9], [-0.001, 5.602, -5.893], [1.967, 6.942, -5.906], [0.0, 9.732, -3.931], [-1.965, 8.293, -3.931], [0.0, 4.171, -3.931], [1.965, 8.293, -3.931], [0.0, 0.049, -1.965], [-1.965, 6.951, -1.965], [0.0, 5.61, -1.965], [1.965, 6.951, -1.965], [0.0, 9.732, 0.0], [-1.965, 8.293, 0.0], [0.0, 4.171, 0.0], [1.965, 8.293, 0.0], [0.0, 0.049, 1.965], [-1.965, 6.951, 1.965], [0.0, 5.61, 1.965], [1.965, 6.951, 1.965], [0.0, 9.732, 3.931], [-1.965, 8.293, 3.931], [0.0, 4.171, 3.931], [1.965, 8.293, 3.931], [-0.004, 0.045, 5.905], [-1.969, 6.955, 5.892], [-0.004, 5.606, 5.905], [1.961, 6.955, 5.892], [-0.006, 9.718, 7.857], [-0.006, 4.157, 7.856], [-1.971, 8.286, 7.884], [1.96, 8.286, 7.884], [-0.008, 11.241, 9.749], [-0.008, 5.679, 9.749], [-1.973, 7.003, 9.856], [1.957, 7.003, 9.856], [-0.006, 9.766, 11.791], [-0.006, 4.204, 11.792], [-1.976, 7.544, 12.666], [1.954, 7.544, 12.666], [-1.972, 4.796, 13.155], [1.958, 4.796, 13.155], [-0.008, 6.229, 14.477], [-0.007, 0.668, 14.477], [-0.006, 3.358, 14.538], [-0.007, 8.919, 14.538], [1.959, 7.575, 15.996], [-1.972, 7.575, 15.997], [-1.973, 4.802, 16.109], [1.958, 4.803, 16.111], [-0.009, 8.964, 17.604], [-0.003, 3.403, 17.604], [-0.008, 0.634, 17.6], [-0.005, 6.195, 17.599], [-1.971, 7.577, 19.124], [1.959, 7.583, 19.12], [1.96, 4.8, 19.155], [-1.97, 4.801, 19.131], [0.002, 6.188, 20.671], [-0.012, 0.627, 20.67], [-0.01, 8.966, 20.675], [-0.001, 3.406, 20.674]]}, "structure_relaxed_in_r2scan": {"lattice_angstrom": [[3.93, 5.561, 0.0], [-3.93, 5.561, 0.0], [-0.012, -2.555, 39.355]], "species": ["Er", "Pt", "Er", "Pt", "Pt", "Pt", "Pt", "Pt", "Pt", "Er", "Er", "P", "P", "As", "As", "Ga", "Ga", "P", "P", "Ga", "Ga", "Ga", "Ga", "As", "As", "Ga", "P", "Ga", "P", "As", "Ga", "As", "Ga", "Ga", "P", "Ga", "P", "As", "Ga", "As", "Ga", "Ga", "P", "Ga", "P", "As", "Ga", "As", "Ga", "Ga", "P", "Ga", "P", "As", "As", "Ga", "Ga", "Ga", "Ga", "P", "P", "As", "As", "Er", "Er", "Pt", "Pt", "Pt", "Pt", "Pt", "Pt", "Pt", "Pt", "Er", "Er", "Pt", "Pt", "Pt", "Pt", "Er", "Er", "Pt", "Pt", "Pt", "Pt", "Pt", "Pt"], "cartesian_positions_angstrom": [[-1.959, 7.374, -17.409], [-1.96, 4.563, -17.309], [1.971, 7.367, -17.341], [1.971, 4.578, -17.313], [0.026, 0.364, -15.858], [-0.014, 5.924, -15.861], [0.015, 8.802, -15.783], [-0.004, 3.241, -15.783], [-1.959, 7.486, -14.208], [-1.958, 4.582, -14.125], [1.972, 4.79, -14.108], [-0.35, 1.734, -14.046], [0.363, 7.293, -14.049], [0.01, 4.293, -11.876], [0.01, 9.852, -11.877], [-1.956, 8.235, -11.808], [1.977, 8.315, -11.649], [1.974, 6.909, -9.798], [-1.958, 6.978, -9.807], [0.044, 11.163, -9.84], [-0.028, 5.603, -9.839], [1.971, 8.299, -7.842], [-1.96, 8.309, -7.848], [0.01, 9.743, -7.869], [0.002, 4.182, -7.869], [0.007, 0.044, -5.891], [-1.963, 6.957, -5.897], [-0.002, 5.605, -5.891], [1.968, 6.948, -5.896], [0.0, 9.732, -3.931], [-1.965, 8.293, -3.931], [0.0, 4.171, -3.931], [1.965, 8.293, -3.931], [0.0, 0.049, -1.965], [-1.965, 6.951, -1.965], [0.0, 5.61, -1.965], [1.965, 6.951, -1.965], [0.0, 9.732, 0.0], [-1.965, 8.293, 0.0], [0.0, 4.171, 0.0], [1.965, 8.293, 0.0], [0.0, 0.049, 1.965], [-1.965, 6.951, 1.965], [0.0, 5.61, 1.965], [1.965, 6.951, 1.965], [0.0, 9.732, 3.931], [-1.965, 8.293, 3.931], [0.0, 4.171, 3.931], [1.965, 8.293, 3.931], [-0.002, 0.038, 5.912], [-1.967, 6.951, 5.914], [-0.002, 5.6, 5.912], [1.963, 6.951, 5.913], [-0.004, 9.704, 7.876], [-0.004, 4.143, 7.876], [-1.969, 8.263, 7.915], [1.961, 8.263, 7.914], [-0.005, 11.237, 9.768], [-0.006, 5.676, 9.768], [-1.971, 6.991, 9.933], [1.96, 6.989, 9.928], [-0.005, 9.679, 11.813], [-0.007, 4.118, 11.813], [-1.972, 7.576, 12.748], [1.958, 7.576, 12.739], [-1.971, 4.842, 13.109], [1.959, 4.843, 13.103], [-0.005, 6.239, 14.476], [-0.008, 0.678, 14.476], [-0.008, 3.416, 14.519], [-0.005, 8.977, 14.519], [1.959, 7.596, 15.978], [-1.972, 7.596, 15.974], [-1.972, 4.827, 16.043], [1.959, 4.823, 16.045], [-0.011, 8.988, 17.519], [-0.002, 3.427, 17.519], [-0.012, 0.653, 17.52], [-0.001, 6.214, 17.52], [-1.972, 7.592, 19.011], [1.959, 7.604, 19.009], [1.959, 4.816, 19.058], [-1.972, 4.82, 19.022], [-0.006, 6.21, 20.538], [-0.007, 0.649, 20.539], [-0.004, 8.981, 20.539], [-0.008, 3.42, 20.539]]}}, {"contact_face": "(110)", "contact_strains_percent": [-3.3, -3.3], "area_angstrom2": 65.6, "formula": "As21Er14Ga43P21Pt40", "electron_barrier_eV": 1.25, "hole_barrier_eV": 0.56, "interface_energy_J_per_m2": 0.54, "k_mesh": [4, 4, 1], "largest_force_eV_per_angstrom": 0.114, "relaxation_settled": true, "thickest_mixed_layer_angstrom": 2.0, "contact_atoms": 54, "contact_atoms_over_3.6_angstrom_from_the_semiconductors": 29, "structure_from_the_learned_potential": {"lattice_angstrom": [[3.93, 5.561, 0.0], [-7.861, 5.561, 0.0], [-3.069, 0.746, 42.053]], "species": ["Er", "Er", "Pt", "Pt", "Pt", "Er", "Pt", "Pt", "Pt", "Pt", "Pt", "Pt", "Pt", "Ga", "Er", "P", "Er", "Er", "Pt", "Pt", "Pt", "Ga", "P", "As", "Ga", "As", "Ga", "Ga", "As", "P", "Ga", "P", "Ga", "P", "Ga", "Ga", "Ga", "Ga", "As", "As", "As", "Ga", "P", "Ga", "P", "Ga", "P", "As", "Ga", "As", "Ga", "As", "Ga", "Ga", "P", "Ga", "P", "Ga", "P", "As", "Ga", "As", "Ga", "As", "Ga", "Ga", "P", "Ga", "P", "Ga", "P", "As", "Ga", "As", "Ga", "As", "Ga", "Ga", "P", "Ga", "P", "Ga", "P", "As", "As", "As", "Ga", "Ga", "Ga", "Ga", "Ga", "P", "P", "Ga", "P", "Ga", "As", "Ga", "Ga", "As", "As", "P", "Ga", "Pt", "Pt", "Er", "Pt", "Er", "Ga", "Pt", "Pt", "Pt", "Pt", "Pt", "Pt", "Er", "Pt", "Pt", "Er", "Er", "Pt", "Pt", "Pt", "Pt", "Pt", "Pt", "Pt", "Er", "Er", "Er", "Pt", "Pt", "Pt", "Pt", "Pt", "Pt", "Pt", "Pt", "Pt"], "cartesian_positions_angstrom": [[-5.499, 7.872, -18.562], [-4.198, 4.303, -18.455], [-2.882, 8.897, -18.427], [-0.254, 1.32, -18.364], [-1.549, 5.132, -18.387], [1.089, 5.921, -18.3], [-0.96, 7.486, -16.965], [-2.106, 2.81, -16.928], [-6.256, 5.617, -16.74], [-3.521, 6.696, -16.852], [-4.783, 10.018, -16.695], [0.5, 3.418, -16.663], [-4.128, 4.432, -15.397], [-5.481, 7.699, -15.524], [-1.274, 5.16, -15.373], [0.466, 7.836, -15.151], [-2.78, 8.862, -14.935], [-0.705, 1.119, -14.991], [2.29, 4.018, -13.876], [-6.066, 6.072, -13.722], [0.638, 6.308, -13.433], [-3.668, 5.571, -13.274], [-1.761, 6.896, -13.248], [-3.709, 10.204, -12.289], [-6.134, 7.871, -12.065], [0.031, 4.171, -12.095], [-2.053, 2.491, -11.989], [-2.069, 8.427, -11.546], [-3.878, 4.06, -11.467], [1.984, 6.936, -9.864], [-3.916, 11.194, -9.954], [-5.86, 6.987, -9.866], [0.003, 5.572, -9.958], [-1.97, 6.962, -9.707], [-3.909, 5.635, -9.665], [-1.955, 2.708, -7.871], [-5.9, 8.326, -7.898], [-1.953, 8.298, -7.779], [-3.911, 9.738, -7.956], [-0.013, 4.174, -7.93], [-3.92, 4.156, -7.761], [-3.934, 5.628, -5.854], [-1.962, 6.938, -5.853], [0.005, 0.033, -5.937], [-5.899, 6.968, -5.92], [0.004, 5.589, -5.923], [1.97, 6.936, -5.9], [-3.93, 4.171, -3.931], [-1.965, 8.293, -3.931], [-3.93, 9.732, -3.931], [-5.896, 8.293, -3.931], [0.0, 4.171, -3.931], [-1.965, 2.732, -3.931], [-3.93, 5.61, -1.965], [-1.965, 6.951, -1.965], [0.0, 0.049, -1.965], [-5.896, 6.951, -1.965], [0.0, 5.61, -1.965], [1.965, 6.951, -1.965], [-3.93, 4.171, 0.0], [-1.965, 8.293, 0.0], [-3.93, 9.732, 0.0], [-5.896, 8.293, 0.0], [0.0, 4.171, 0.0], [-1.965, 2.732, 0.0], [-3.93, 5.61, 1.965], [-1.965, 6.951, 1.965], [0.0, 0.049, 1.965], [-5.896, 6.951, 1.965], [0.0, 5.61, 1.965], [1.965, 6.951, 1.965], [-3.93, 4.171, 3.931], [-1.965, 8.293, 3.931], [-3.93, 9.732, 3.931], [-5.896, 8.293, 3.931], [0.0, 4.171, 3.931], [-1.965, 2.732, 3.931], [-3.931, 5.598, 5.894], [-1.974, 6.946, 5.881], [-0.017, 0.027, 5.923], [-5.906, 6.928, 5.886], [0.006, 5.618, 5.887], [1.972, 6.962, 5.91], [-3.942, 4.146, 7.846], [0.027, 4.193, 7.856], [-3.959, 9.721, 7.925], [-1.989, 8.295, 7.833], [-5.911, 8.275, 7.835], [-1.938, 2.758, 7.876], [0.044, 5.725, 9.751], [-3.937, 5.524, 9.84], [-1.992, 6.905, 9.737], [-5.939, 6.857, 9.769], [-3.998, 11.099, 9.967], [2.01, 7.023, 9.883], [-6.057, 8.165, 11.677], [0.051, 4.414, 11.781], [-1.945, 2.94, 11.779], [-1.904, 8.113, 11.733], [-4.017, 4.21, 11.853], [-3.935, 9.55, 11.973], [0.669, 1.425, 13.626], [-1.279, 5.235, 13.877], [-2.021, 7.52, 14.076], [-1.193, 2.665, 14.171], [-4.408, 5.897, 14.246], [-3.258, 10.353, 14.257], [1.803, 4.141, 14.313], [0.401, 7.686, 14.824], [-6.536, 7.255, 15.855], [-4.004, 8.252, 15.874], [-2.663, 4.398, 15.892], [-1.323, 9.244, 15.987], [-0.002, 5.452, 16.022], [2.536, 6.272, 16.062], [-2.038, 6.835, 17.446], [-4.612, 5.91, 17.438], [1.923, 3.97, 17.471], [-0.688, 3.072, 17.506], [-3.324, 10.501, 17.547], [0.597, 7.738, 17.547], [2.568, 6.33, 19.045], [-2.671, 4.506, 18.993], [-3.964, 8.173, 19.046], [-6.587, 7.252, 19.008], [-0.071, 5.417, 19.015], [-1.356, 9.112, 19.041], [0.59, 7.741, 20.574], [-4.628, 5.854, 20.572], [1.924, 4.011, 20.547], [-0.712, 3.107, 20.524], [-2.024, 6.802, 20.59], [-3.308, 10.489, 20.576], [-0.061, 5.412, 22.075], [-1.359, 9.087, 22.191], [-6.583, 7.277, 22.044], [2.559, 6.33, 22.045], [-2.682, 4.481, 22.108], [-3.951, 8.185, 22.158]]}, "structure_relaxed_in_r2scan": {"lattice_angstrom": [[3.93, 5.561, 0.0], [-7.861, 5.561, 0.0], [-3.065, 0.729, 41.831]], "species": ["Er", "Er", "Pt", "Pt", "Pt", "Er", "Pt", "Pt", "Pt", "Pt", "Pt", "Pt", "Pt", "Ga", "Er", "P", "Er", "Er", "Pt", "Pt", "Pt", "Ga", "P", "As", "Ga", "As", "Ga", "Ga", "As", "P", "Ga", "P", "Ga", "P", "Ga", "Ga", "Ga", "Ga", "As", "As", "As", "Ga", "P", "Ga", "P", "Ga", "P", "As", "Ga", "As", "Ga", "As", "Ga", "Ga", "P", "Ga", "P", "Ga", "P", "As", "Ga", "As", "Ga", "As", "Ga", "Ga", "P", "Ga", "P", "Ga", "P", "As", "Ga", "As", "Ga", "As", "Ga", "Ga", "P", "Ga", "P", "Ga", "P", "As", "As", "As", "Ga", "Ga", "Ga", "Ga", "Ga", "P", "P", "Ga", "P", "Ga", "As", "Ga", "Ga", "As", "As", "P", "Ga", "Pt", "Pt", "Er", "Pt", "Er", "Ga", "Pt", "Pt", "Pt", "Pt", "Pt", "Pt", "Er", "Pt", "Pt", "Er", "Er", "Pt", "Pt", "Pt", "Pt", "Pt", "Pt", "Pt", "Er", "Er", "Er", "Pt", "Pt", "Pt", "Pt", "Pt", "Pt", "Pt", "Pt", "Pt"], "cartesian_positions_angstrom": [[-5.513, 7.893, -18.489], [-4.189, 4.305, -18.408], [-2.88, 8.894, -18.362], [-0.264, 1.342, -18.268], [-1.533, 5.128, -18.322], [1.086, 5.944, -18.258], [-0.937, 7.51, -16.934], [-2.122, 2.818, -16.868], [-6.234, 5.609, -16.743], [-3.529, 6.683, -16.829], [-4.817, 10.061, -16.699], [0.487, 3.505, -16.598], [-4.14, 4.414, -15.404], [-5.497, 7.704, -15.497], [-1.356, 5.204, -15.393], [0.457, 7.852, -15.112], [-2.793, 8.847, -15.004], [-0.666, 1.121, -15.027], [2.321, 4.073, -13.914], [-6.094, 6.013, -13.755], [0.641, 6.295, -13.469], [-3.67, 5.56, -13.287], [-1.766, 6.909, -13.265], [-3.704, 10.163, -12.291], [-6.117, 7.854, -12.113], [0.025, 4.158, -12.117], [-2.053, 2.484, -11.996], [-2.064, 8.409, -11.547], [-3.881, 4.057, -11.459], [1.979, 6.922, -9.866], [-3.912, 11.186, -9.969], [-5.86, 6.978, -9.874], [0.002, 5.549, -9.971], [-1.964, 6.952, -9.703], [-3.915, 5.636, -9.662], [-1.961, 2.706, -7.884], [-5.895, 8.318, -7.905], [-1.957, 8.288, -7.778], [-3.911, 9.74, -7.956], [-0.011, 4.174, -7.932], [-3.923, 4.154, -7.763], [-3.933, 5.626, -5.856], [-1.96, 6.938, -5.852], [0.007, 0.035, -5.94], [-5.894, 6.971, -5.923], [0.005, 5.591, -5.924], [1.973, 6.941, -5.905], [-3.93, 4.171, -3.931], [-1.965, 8.293, -3.931], [-3.93, 9.732, -3.931], [-5.896, 8.293, -3.931], [0.0, 4.171, -3.931], [-1.965, 2.732, -3.931], [-3.93, 5.61, -1.965], [-1.965, 6.951, -1.965], [0.0, 0.049, -1.965], [-5.896, 6.951, -1.965], [0.0, 5.61, -1.965], [1.965, 6.951, -1.965], [-3.93, 4.171, 0.0], [-1.965, 8.293, 0.0], [-3.93, 9.732, 0.0], [-5.896, 8.293, 0.0], [0.0, 4.171, 0.0], [-1.965, 2.732, 0.0], [-3.93, 5.61, 1.965], [-1.965, 6.951, 1.965], [0.0, 0.049, 1.965], [-5.896, 6.951, 1.965], [0.0, 5.61, 1.965], [1.965, 6.951, 1.965], [-3.93, 4.171, 3.931], [-1.965, 8.293, 3.931], [-3.93, 9.732, 3.931], [-5.896, 8.293, 3.931], [0.0, 4.171, 3.931], [-1.965, 2.732, 3.931], [-3.933, 5.601, 5.9], [-1.975, 6.955, 5.886], [-0.019, 0.03, 5.931], [-5.906, 6.936, 5.891], [0.002, 5.621, 5.896], [1.969, 6.967, 5.914], [-3.944, 4.16, 7.86], [0.019, 4.201, 7.875], [-3.965, 9.728, 7.937], [-1.99, 8.301, 7.842], [-5.918, 8.273, 7.848], [-1.947, 2.76, 7.886], [0.021, 5.73, 9.779], [-3.941, 5.554, 9.852], [-1.998, 6.928, 9.754], [-5.946, 6.872, 9.781], [-3.999, 11.103, 9.991], [1.994, 7.03, 9.898], [-6.035, 8.184, 11.706], [0.045, 4.392, 11.814], [-1.974, 2.928, 11.805], [-1.912, 8.15, 11.76], [-4.024, 4.259, 11.89], [-3.942, 9.576, 12.006], [0.72, 1.471, 13.651], [-1.249, 5.284, 13.869], [-2.034, 7.514, 14.092], [-1.154, 2.703, 14.205], [-4.389, 5.86, 14.332], [-3.286, 10.419, 14.311], [1.829, 4.11, 14.378], [0.414, 7.671, 14.865], [-6.542, 7.24, 15.892], [-3.99, 8.234, 15.874], [-2.636, 4.393, 15.922], [-1.329, 9.223, 15.995], [-0.015, 5.405, 16.037], [2.545, 6.255, 16.035], [-2.029, 6.828, 17.448], [-4.596, 5.9, 17.433], [1.924, 3.958, 17.453], [-0.688, 3.054, 17.508], [-3.32, 10.481, 17.525], [0.6, 7.722, 17.55], [2.566, 6.31, 18.985], [-2.665, 4.489, 18.936], [-3.97, 8.168, 18.998], [-6.588, 7.239, 18.948], [-0.068, 5.406, 18.976], [-1.356, 9.109, 18.997], [0.596, 7.728, 20.506], [-4.62, 5.85, 20.484], [1.931, 4.003, 20.476], [-0.706, 3.092, 20.451], [-2.013, 6.794, 20.52], [-3.306, 10.495, 20.483], [-0.053, 5.396, 21.982], [-1.354, 9.073, 22.084], [-6.565, 7.278, 21.954], [2.566, 6.333, 21.95], [-2.688, 4.468, 21.994], [-3.943, 8.177, 22.042]]}}], "notes_on_the_results": {"notes": ["in cell 2 the two interfaces together are rich in the semiconductor's anions, as the search could choose among a face's endings and add atoms; a real contact with fewer to draw on could have another barrier", "in 1 of its 3 cells the two crystals have mixed, so the interface isn't abrupt: the barrier there is that of the mixed layer found, and not of the contact's own crystal and face, and the interface energy includes the heat of that reaction, as far as this thin cell and short search let it go", "the search could add or remove atoms at the chemical potentials given, as if from a reservoir, and the interface energy includes what that gained; had the two crystals been their only source, with pure elements left over or the alloy's proportions shifted, the same cells would give 1.13 J/m², or less if those elements reacted in turn"]}, "run_times": ["structure search with the learned potential PET-MAD, 3 runs (87 to 139 atoms): 348 to 594 s each on 16 vCPUs (AMD EPYC).", "r²SCAN relaxation in our DFT code, 3 runs (87 to 139 atoms): 53 to 200 s each on 16 vCPUs (AMD EPYC, Intel Xeon).", "r²SCAN single point in our DFT code (131 atoms): 685 s on 16 vCPUs (AMD EPYC).", "r²SCAN single point in our DFT code, 2 runs (87 to 139 atoms): 117 to 285 s each on 16 vCPUs (AMD EPYC, Intel Xeon)."]}